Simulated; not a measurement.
{"formula": "NiTa2O6", "space_group": "Pbcn", "property": "effective masses", "method": {"name": "r²SCAN+U without spin–orbit coupling or phonons, as the bare bands' conductivity masses, averaged over each edge's carriers at 300 K", "program": "The DFT code and BoltzTraP2 26.3.1"}, "notes": ["A carrier's mass is the harmonic mean over directions.", "The distance to the next band is the least at one k-point, among the states within 0.1 eV of the edge.", "A density-of-states mass is that of one band with both spins which would hold as many carriers.", "The moments are held in their order, which a real crystal may have lost at 300 K. Another order, even of nearly the same energy, can halve or double a heavy mass.", "These masses can depend strongly on the U, and with the same U two codes differed by a quarter in one of our tests. Real carriers in such a crystal may hop as small polarons, which are left out.", "Coordinates of k are in the reciprocal axes of the conventional cell.", "The remaining notes are on the crystal's structure and ground state.", "In our tests on oxides of divalent Mn or Ni, the gap in r²SCAN with a U was mostly too narrow, by up to 1.8 eV.", "r²SCAN+U can choose the wrong magnetic order, or give one to a crystal that really has none."], "caution": "Some of these results are doubtful; see the notes after them.", "structure": {"cell": {"a": 14.073, "b": 5.7, "c": 5.033}, "sites": [["Ni", "4c", 0, 0.1522, 0.25], ["Ta", "8d", 0.1591, 0.3227, 0.7529], ["O", "8d", 0.0788, 0.1151, 0.9106], ["O", "8d", 0.0951, 0.394, 0.4236], ["O", "8d", 0.2441, 0.3755, 0.0789]], "relaxed_in": "r²SCAN+U (U = 2.4 eV on Ni)", "starting_structure": "a guess, made by putting other elements into a known structure and scaling its cell"}, "values": {"electron_mass_mₑ": 3.0, "electron_masses_by_direction_mₑ": {"along a": 1.8, "along c": 3.9, "along b": 5.4}, "electron_density_of_states_mass_mₑ": 2.9, "effective_density_of_conduction_states_at_300_K_per_cm3": 1.3e+20, "conduction_bottom_at": "near k = (0, 0, 0.17)", "distance_to_the_next_conduction_band_of_its_spin_eV": 0.0, "distance_to_the_conduction_bottom_of_the_other_spin_eV": 0.44, "hole_mass_mₑ": 3.9, "hole_masses_by_direction_mₑ": {"along c": 1.8, "along b": 10, "along a": 11}, "hole_density_of_states_mass_mₑ": 7.4, "effective_density_of_valence_states_at_300_K_per_cm3": 5e+20, "valence_top_at": "near k = (0, 0.27, 0.29)", "distance_to_the_next_valence_band_of_its_spin_eV": 0.0, "distance_to_the_valence_top_of_the_other_spin_eV": 0.3}, "ground_state": {"method": "r²SCAN+U", "program": "dft", "energy_above_hull_meV_per_atom": 0, "magnetic_order": "ferromagnetic", "kind_of_order_is_decided_in_this_method": false}, "notes_on_the_results": {"notes": ["The remaining notes are on the crystal's structure and ground state.", "The magnetic order is undecided, since the lowest states are too close to rank with confidence.", "The gap depends on the order: in r²SCAN+U and on the same k-points, another state, with opposed spins and no net moment, has a gap that is 0.09 eV wider."], "on_the_method": {"known_error": "We have no test on magnets or on bands as narrow as its electrons' and holes', whose masses depend strongly on the functional and the U, and whose real carriers often hop as small polarons."}}, "run_times": {"this_property": ["r²SCAN+U single point with band energies, 9 runs (36 atoms, 100 k-points, spin-polarised): from 31 s (bands at 2 k-points) to 2.1 min (bands at 160 k-points) on 16 vCPUs (AMD EPYC), summing to 14 min.", "BoltzTraP2, band interpolation and Boltzmann transport (36 atoms, 22 bands, 563 irreducible k-points): 17 s on 4 vCPUs (AMD EPYC).", "Together these used 3.7 vCPU-hours."]}}